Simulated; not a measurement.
{"formula": "Sr3GeO5", "space_group": "P4/ncc", "property": "point defect", "of": {"defect": "Ni on Ge's site"}, "method": {"name": "r²SCAN supercell at one k-point, searched from several starting structures in PBEsol, corrected for its size, and set against HSE06's band edges", "program": "VASP 6.6.1, with our DFT code for the band edges and the permittivity, and pydefect 0.10.1 for the correction", "known_error": "Twenty-nine levels of Ti to Cu, nearly all in tetrahedral semiconductors, were 0.2 eV from measured ones on average, but both in gaps of over 3.5 eV were 0.8 too high; formation energies were 0.5 eV off for Schottky and Frenkel pairs, nearly all in halides, and a like calculation of neutral oxygen vacancies was 0.8 eV off."}, "notes": ["Charges from +2 to −4 were calculated, in a supercell of 72 atoms whose images lie 10.0 Å apart. There, at one mean-value k-point, away from Γ, VASP relaxed 38 defect structures with PBEsol, and then, with r²SCAN, the best at each charge that the defect held. A relaxation stops, often at its first step in the second functional, once it is predicted to gain under 4 meV more in the first or 8 meV in the second, and that gain is counted. One that runs out of steps may have up to 50 meV left. The size correction (after Kumagai and Oba) uses a static permittivity of 11.0 to 14.0 by axis.", "The remaining notes are on the crystal's structure and ground state.", "The gap in r²SCAN is typically 20 to 30% too narrow, by our tests."], "caution": "Some of these results are doubtful; see the notes after them.", "structure": {"origin_choice": 2, "cell": {"a": 7.073, "c": 11.117}, "sites": [["Sr", "4c", 0.25, 0.25, -0.0114], ["Sr", "8f", 0.0559, 0.9441, 0.25], ["Ge", "4b", 0.75, 0.25, 0], ["O", "4c", 0.25, 0.25, 0.2079], ["O", "16g", 0.163, 0.5755, 0.4023]], "relaxed_in": "r²SCAN", "starting_structure": "a calculated one from the Materials Project"}, "values": {"host_band_gap_eV": 4.62, "stable_charges": [0, -1, -2, -3], "further_charges_may_be_stable": true, "transition_levels": [{"charges": "0/-1", "above_valence_band_eV": 1.13, "below_conduction_band_eV": 3.49}, {"charges": "-1/-2", "above_valence_band_eV": 3.04, "below_conduction_band_eV": 1.58}, {"charges": "-2/-3", "above_valence_band_eV": 4.6, "below_conduction_band_eV": 0.02}], "formation_energy_with_fermi_level_at_valence_band_top_eV": {"0": 0.96, "-1": 2.09, "-2": 5.13, "-3": 9.74, "-4": 15.17}, "formation_energy_with_fermi_level_in_mid_gap_eV": -0.22, "growth_for_these_energies": {"favours_the_defect": "most", "chemical_potentials_from_elements_at_0_K_eV": {"Ni": -1.62, "Ge": -5.12}, "in_equilibrium_with": ["the phases into which the crystal would decompose, in its place", "O₂ gas at 1000 K and 1 bar", "solid SrO from the Materials Project", "solid Sr₂GeO₄ from the Materials Project", "solid Sr₉Ni₇O₂₁ from the Materials Project"]}, "unpaired_electrons": {"0": null, "-1": 3, "-2": 2, "-3": 1}, "capture_of_a_carrier": {"charge_before": -2, "captures": "hole", "zero_phonon_line_eV": 3.04, "relaxation_energy_eV": 1.1, "mean_phonon_energy_meV": 55, "huang_rhys_factor": 20.0, "classical_barrier_to_nonradiative_capture_eV": 0.87, "emission_peak_if_radiative_eV": 1.95, "emission_width_at_300_K_eV": 0.65}}, "ground_state": {"method": "r²SCAN", "program": "our DFT code", "energy_above_hull_meV_per_atom": 6, "magnetic_order": "none"}, "notes_on_the_results": {"notes": ["Aligned by the mean electrostatic potential, HSE06's valence-band top lies 0.75 eV below r²SCAN's, and its conduction-band bottom 0.21 eV above r²SCAN's, whose gap is 3.67 eV with the supercell's settings. Unless it is said below, a deep level stays put while those edges move, so its depth changes by that edge's shift.", "It isn't clear whether one of its orbitals shifts with a band edge from r²SCAN to HSE06, which leaves its donor level (between 4.12 and 4.42 eV below the conduction-band bottom) unsettled.", "At a charge of −2, with two unpaired electrons and 76% of the atoms' spin on one Ni, it has 4 O at 1.90 Å, where Ge had 4 O at 1.76 Å. At a charge of −3, with one unpaired electron and 84% of the atoms' spin on one Ni, it has 3 O at 1.84 to 1.96 Å, where Ge had 4 O at 1.76 Å (of which 1 O is now 2.26 Å away), and lies 0.4 Å off the site. At a charge of −1, with three unpaired electrons and 65% of the atoms' spin on one Ni, it has 4 O at 1.83 Å, where Ge had 4 O at 1.76 Å. At a charge of 0, with two unpaired electrons and 62% of the atoms' spin on one Ni, it has 4 O at 1.77 Å, where Ge had 4 O at 1.76 Å. At a charge of +1, with one unpaired electron and 50% of the atoms' spin on one Ni, it has 4 O at 1.77 Å, where Ge had 4 O at 1.76 Å.", "These energies put the crystal 6 meV per atom above its competing phases of other formulas, which is within the functional's error, so it is taken as level with them, which narrows the chemical potentials' range or fixes them.", "At a charge of −2 the defect can capture a hole from the valence-band top, which frees 3.04 eV. The atoms then move, by 3.2 amu^½ Å in mass-weighted distance, and give 1.10 eV to phonons, so the emission peaks at 1.95 eV. Of that relaxation, 0.43 eV is the correction for the cell's size, mostly for the ions' polarisation beyond it. The motion and its forces are only those within the cell. By the forces that set off that motion, the phonons' mean energy is 55 meV, and so the Huang–Rhys factor is 20. That makes the band 0.58 eV wide at half its height in the cold, and 0.65 eV at 300 K. The two states' parabolas cross 0.87 eV up, which is the classical barrier to capture without light. Any error in HSE06's gap passes into these energies. Stiff modes rule the phonons' mean energy, so the Huang–Rhys factor is a lower bound. This isn't the light of a transition within Ni's own d or f shells, which wasn't calculated. The hole is taken from its band's edge, though by this method it first traps itself in this crystal, by 0.84 eV, which would lower the zero-phonon line by as much. In our tests in GaN, this method's emission peaks were 0.15 to 0.9 eV too low.", "Where Ni has a partly filled d or f shell, its levels are less sure, since r²SCAN misplaces such a shell. The spin isn't settled, since with four unpaired electrons the charge of 0 lies only about 0.03 eV higher than with two. That near the conduction-band bottom, and at so high a charge, (−2/−3) may not lie in the gap at all, given the error of the correction for the cell's size.", "At a charge of +1, but for the move of the valence-band top to HSE06's, holes are bound hardly more deeply than in the perfect crystal, if at all, and may lie on the host. So that charge isn't counted. Whether a charge more positive than 0 is stable isn't known, since that turns on an energy that this method can't give.", "These numbers aren't settled, and are only for information. With the Fermi level at the valence-band top, the formation energy came out at 0.56 eV at a charge of +2 and 0.45 eV at +1. Counted from the valence-band top, the runs put the level (+1/0) at 0.51 eV.", "O₂ is taken as no richer than at 1000 K and 1 bar, and all else is at 0 K. With the Fermi level less than 2.54 eV below the conduction-band bottom its energy is below zero, so it would form until it had pushed the Fermi level back.", "At a charge of −4, where it isn't stable, the last carriers may be the band's own, which only so small a cell holds near the defect. The size correction reaches 2.2 eV, so the energy at a charge of −4 is less sure. The level (−2/−3) lies inside r²SCAN's own conduction band, and would leave the gap if it moved with that edge to HSE06's. By this method, the last electron at a charge of −3 is bound hardly more deeply, if at all, than one that traps itself in the perfect crystal, which gains 0.43 eV with its self-interaction avoided. So it may belong or pass to the host, and that charge may not be stable. Only the nearest neighbours are listed, so longer bonds may be left out. HSE06 often makes so wide a gap too narrow, by a few tenths of an eV or, in the widest, by over 2 eV, so levels may lie further from one edge or both than is given, and one just inside the true gap may be missed. The edges' error also passes into the formation energies of charged states, and of those with a shallow or localised carrier.", "The remaining notes are on the crystal's structure and ground state.", "The crystal's relaxation moved far from the starting structure."]}, "run_times": {"this_property": ["Our DFT code, r²SCAN single point (36 atoms, 16 k-points): 11 s on 4 vCPUs (AMD EPYC).", "Our DFT code, HSE06 single point with band energies (36 atoms, 18 k-points, bands at 1 k-point): 2.1 min on 16 vCPUs (AMD EPYC).", "Our DFT code, r²SCAN single point with band energies (36 atoms, 32 k-points, bands at 4 k-points): 17 s on 4 vCPUs (AMD EPYC).", "Our DFT code, r²SCAN DFPT Γ-point phonons, permittivity and Born charges with their ground state (36 atoms, 16 k-points, further k-points of its own for the field's response): 82 s on 16 vCPUs (AMD EPYC).", "pydefect, finite-size charge corrections, 44 runs: 2 to 3 s each on 4 vCPUs, summing to 98 s.", "Its runs, timed or not, include those on the perfect crystal, and any on an element, but not those behind its hull of competing phases."]}}